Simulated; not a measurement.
{"subject": "Diffusion of Ta along the Σ7 (0001) twist boundary of Ru (hcp)", "series": ["Solutes and the host's own atoms diffusing along the Σ7 (0001) twist boundary of Ru (hcp), in which the moving element changes", "Diffusion of Ta along grain boundaries of Ru (hcp), in which the boundary changes", "Diffusion of Ta along the Σ7 (0001) twist boundary of metals, in which the host changes"], "method": "Plane-wave PAW r²SCAN, at a cutoff of 450 eV, with no spin–orbit coupling, zero-point energy, tunnelling or entropy. The periodic cell has 252 sites and one defect, 12.4 Å from its images. Its size is fixed, as are the atoms at its second boundary, 12.9 Å away. The perfect crystal's cell has 96 sites, and meshes that are about as dense. A learned potential proposed the defect's forms and the hops between them, some of several atoms at once, within about 4.5 Å of the boundary. An optimiser of ours then relaxed on r²SCAN's forces the forms that might be lowest, and the forms and saddles of the lowest routes, aiming at 0.03 eV/Å, on 4 k-points and with a Gaussian smearing of 0.25 eV. Those runs had no spin. It passed by those of the host's hops that the potential, corrected by the case's DFT results, put about 0.3 eV or more under their route's top. Hops in which atoms pass from site to site in a ring round the cell were left out. Each relaxed hop was traced from end to end, in steps that move no atom by more than about 1 Å, so a short one may have no points but its ends and its top. No frequencies were calculated. Each energy is a single point on 20 k-points, with a search for lower electronic states, extrapolated from a smearing of 0.15 eV. There the program solves a few k-points and interpolates to the rest, and the search's trials take a coarser mesh. The other methods are such single points on r²SCAN's deciding structures, on 20 k-points, scaled to their own volume of Ru: PBEsol (360 eV, lengths × 0.9954) and RPBE (360 eV, lengths × 1.0116). Lengths, charges and moments are r²SCAN's. A route is a chain of hops that carries Ta on without end, at least partly along the named direction, and its migration barrier is its highest point over that defect's lowest form. A guest and its vacancy or extra atom travel together, within about half the cell's width, so routes on which they part are left out. Each activation energy counts from the lowest state in its own cell, so where the boundary binds the mover it can have a higher one than the crystal and still carry more. An activation energy adds the cost of forming that defect from the lowest state of Ta in the same cell, with the host's atoms taken from or given to the perfect crystal.", "known_errors": "In random cases without a gap, a second search, twice as hard and on another potential, changed the easiest direction's value by 0.03 eV on average (2% of the mean value), and by over 0.1 eV in 4 of 32, and the other direction's by 0.02 eV on average (1% of the mean value), and by over 0.1 eV in 3 of 32. In tests, mostly of metals' grain boundaries, a new search in a cell of about twice the area changed the easiest direction's value by 0.15 eV on average (8% of the mean value), and by over 0.1 eV in 7 of 12, and the other direction's by 0.13 eV on average (6% of the mean value), and by over 0.1 eV in 3 of 11. One ordered boundary or interface at 0 K isn't a real one, which is more disordered and has many routes.", "lab_check": "This sort missed its lab check, of activation energies in metals. Differences between guests in one metal were off by 0.41 eV, or 148% of their measured size. Differences between metals' self-diffusion were off by 0.50 eV, or 54% of their measured size. Most guests' measurements are of the triple product, which includes segregation, and were compared with the route's top over the guest in the perfect crystal. The median of three of our higher-energy boundaries stood for a polycrystal. Each was taken in its easiest direction, though a real polycrystal needs the harder ones too.", "clean_boundary": {"method": "r²SCAN", "crystal": "hcp", "sigma": 7, "disorientation_deg": 21.79, "energy_J_m2": 1.159, "excess_volume_A": 0.14, "work_of_separation_J_m2": 4.52, "roomiest_hole_radius_A": 1.98, "roomiest_hole_radius_in_the_bulk_A": 1.89, "repeat_in_coincidence_cells": 1, "found_by": "A search of 5,149 trials on interatomic potentials, ranked by the learned PET-MAD, varied the grains' slide, the boundary's number of atoms and its repeat, at the crystal's composition. r²SCAN relaxed the lowest candidates, and this is the lowest of those that ended soundly, or the simplest that ties with it. Another form lies within 3% of its energy."}, "in_the_perfect_crystal": [{"defect": "Ta on a site", "searched": {"PET-MAD": {"starts": 5, "forms": 1}, "r²SCAN": {"forms": 1}}, "forms": [{"form": "A", "Ta": {"neighbours_A": {"Ru": [2.68, 2.68, 2.68, 2.68, 2.68, 2.68, 2.74, 2.74, 2.74, 2.74, 2.74, 2.74]}, "next_atom_beyond_those_A": 3.78, "Voronoi_volume_A3": 14.0, "from_the_nearest_Ru_site_A": 0.0, "Bader_charge_e": 1.4}, "over_the_lowest_form_eV": {"r²SCAN": 0.0}}], "lowest_form_over_the_lowest_state_of_Ta_here_eV": {"r²SCAN": 0.0, "PBEsol": 0.0, "RPBE": 0.0}}, {"defect": "Ta in place of Ru, with one Ru vacancy", "searched": {"PET-MAD": {"starts": 40, "forms": 14, "paths": 50}, "r²SCAN": {"forms": 7, "paths": 3, "further_tops_looked_at": 2}}, "forms": [{"form": "A", "Ta": {"neighbours_A": {"Ru": [2.63, 2.63, 2.66, 2.66, 2.73, 2.74, 2.74, 2.75, 2.75, 2.79, 2.79]}, "next_atom_beyond_those_A": 3.68, "Voronoi_volume_A3": 15.4, "from_the_nearest_Ru_site_A": 0.13, "Bader_charge_e": 1.39}, "emptiest_Ru_site_before_it_was_emptied": {"neighbours_A": {"Ru": [2.64, 2.64, 2.64, 2.64, 2.64, 2.64, 2.7, 2.7, 2.7, 2.7, 2.7, 2.7]}, "next_atom_beyond_those_A": 3.78, "Voronoi_volume_A3": 13.5}, "nearest_atom_to_that_site_now_A": 2.51, "Ta_to_that_A": 2.51, "over_the_lowest_form_eV": {"r²SCAN": 0.0}}, {"form": "B", "Ta": {"neighbours_A": {"Ru": [2.67, 2.67, 2.68, 2.69, 2.69, 2.71, 2.71, 2.73, 2.73, 2.74, 2.75, 2.75]}, "next_atom_beyond_those_A": 3.75, "Voronoi_volume_A3": 14.1, "from_the_nearest_Ru_site_A": 0.03, "Bader_charge_e": 1.41}, "emptiest_Ru_site_before_it_was_emptied": {"neighbours_A": {"Ru": [2.64, 2.64, 2.64, 2.64, 2.64, 2.64, 2.7, 2.7, 2.7, 2.7, 2.7, 2.7]}, "next_atom_beyond_those_A": 3.78, "Voronoi_volume_A3": 13.5}, "nearest_atom_to_that_site_now_A": 2.56, "Ta_to_that_A": 5.02, "over_the_lowest_form_eV": {"r²SCAN": 0.03}}, {"form": "C", "Ta": {"neighbours_A": {"Ru": [2.64, 2.64, 2.67, 2.68, 2.68, 2.71, 2.72, 2.72, 2.77, 2.79, 2.86]}, "next_atom_beyond_those_A": 3.66, "Voronoi_volume_A3": 15.4, "from_the_nearest_Ru_site_A": 0.12, "Bader_charge_e": 1.38}, "emptiest_Ru_site_before_it_was_emptied": {"neighbours_A": {"Ru": [2.64, 2.64, 2.64, 2.64, 2.64, 2.64, 2.7, 2.7, 2.7, 2.7, 2.7, 2.7]}, "next_atom_beyond_those_A": 3.78, "Voronoi_volume_A3": 13.5}, "nearest_atom_to_that_site_now_A": 2.59, "Ta_to_that_A": 2.59, "over_the_lowest_form_eV": {"r²SCAN": 0.07}}, {"form": "D", "Ta": {"neighbours_A": {"Ru": [2.67, 2.67, 2.67, 2.67, 2.68, 2.68, 2.73, 2.73, 2.74, 2.74, 2.76, 2.76]}, "next_atom_beyond_those_A": 3.77, "Voronoi_volume_A3": 14.0, "from_the_nearest_Ru_site_A": 0.0, "Bader_charge_e": 1.42}, "emptiest_Ru_site_before_it_was_emptied": {"neighbours_A": {"Ru": [2.64, 2.64, 2.64, 2.64, 2.64, 2.64, 2.7, 2.7, 2.7, 2.7, 2.7, 2.7]}, "next_atom_beyond_those_A": 3.78, "Voronoi_volume_A3": 13.5}, "nearest_atom_to_that_site_now_A": 2.61, "Ta_to_that_A": 5.41, "over_the_lowest_form_eV": {"r²SCAN": 0.09}}, {"form": "E", "Ta": {"neighbours_A": {"Ru": [2.67, 2.67, 2.68, 2.68, 2.68, 2.68, 2.73, 2.73, 2.74, 2.74, 2.75, 2.75]}, "next_atom_beyond_those_A": 3.77, "Voronoi_volume_A3": 14.0, "from_the_nearest_Ru_site_A": 0.0, "Bader_charge_e": 1.4}, "emptiest_Ru_site_before_it_was_emptied": {"neighbours_A": {"Ru": [2.64, 2.64, 2.64, 2.64, 2.64, 2.64, 2.7, 2.7, 2.7, 2.7, 2.7, 2.7]}, "next_atom_beyond_those_A": 3.78, "Voronoi_volume_A3": 13.5}, "nearest_atom_to_that_site_now_A": 2.61, "Ta_to_that_A": 4.68, "over_the_lowest_form_eV": {"r²SCAN": 0.14}}], "lowest_form_over_the_lowest_state_of_Ta_here_eV": {"r²SCAN": 2.72, "PBEsol": 2.92, "RPBE": 2.57}, "main_hops": [{"hop": 1, "between_forms": ["C", "C"], "atoms_that_move_A": [["Ta", 2.47]], "Ta_at_the_top": {"neighbours_A": {"Ru": [2.44, 2.48, 2.48, 2.52, 2.89, 2.89, 2.89, 2.89]}, "next_atom_beyond_those_A": 3.5, "Voronoi_volume_A3": 17.3, "Bader_charge_e": 1.38}, "top_over_its_two_ends_eV": {"r²SCAN": [1.54, 1.54]}, "top_over_the_lowest_form_eV": {"r²SCAN": 1.62}}, {"hop": 2, "between_forms": ["one that isn't listed", "C"], "atoms_that_move_A": [["Ru", 2.66]], "Ru_at_the_top": {"neighbours_A": {"Ru": [2.4, 2.45, 2.45, 2.54, 2.8, 2.8, 2.86, 2.86]}, "next_atom_beyond_those_A": 3.42, "Voronoi_volume_A3": 16.8, "Bader_charge_e": 0.07}, "top_over_the_lowest_form_eV": {"r²SCAN": 2.32}}, {"hop": 3, "between_forms": ["E", "C"], "atoms_that_move_A": [["Ru", 2.64]], "Ru_at_the_top": {"neighbours_A": {"Ru": [2.39, 2.44, 2.44, 2.55, 2.81, 2.81, 2.82, 2.82]}, "next_atom_beyond_those_A": 3.47, "Voronoi_volume_A3": 16.8, "Bader_charge_e": 0.07}, "top_over_its_two_ends_eV": {"r²SCAN": [2.24, 2.3]}, "top_over_the_lowest_form_eV": {"r²SCAN": 2.37}}], "lowest_route_in_any_direction": {"hops_in_a_repeat": 6, "repeat_A": 2.7, "highest_hop": 3, "migration_barrier_eV": {"r²SCAN": 2.37, "PBEsol": 2.44, "RPBE": 2.18}}}, {"defect": "Ta as an interstitial, or on a site beside an interstitial Ru atom", "not_calculated": "The learned potential put this defect's forms, and any routes that it found, over 1 eV above another's."}], "at_the_boundary": [{"defect": "Ta on a site", "searched": {"PET-MAD": {"starts": 22, "forms": 6}, "r²SCAN": {"forms": 3}}, "forms": [{"form": "A", "Ta": {"height_A": 1.08, "neighbours_A": {"Ru": [2.6, 2.69, 2.69, 2.7, 2.71, 2.72, 2.72, 2.73, 2.76, 2.77, 2.81, 3.1, 3.34]}, "next_atom_beyond_those_A": 3.76, "Voronoi_volume_A3": 14.5, "from_the_nearest_Ru_site_A": 0.1, "Bader_charge_e": 1.38}, "over_the_lowest_form_eV": {"r²SCAN": 0.0}}, {"form": "B", "Ta": {"height_A": 1.09, "neighbours_A": {"Ru": [2.49, 2.63, 2.64, 2.67, 2.68, 2.76, 2.78, 2.8, 2.8, 2.81, 3.0]}, "next_atom_beyond_those_A": 3.21, "Voronoi_volume_A3": 14.7, "from_the_nearest_Ru_site_A": 0.12, "Bader_charge_e": 1.37}, "over_the_lowest_form_eV": {"r²SCAN": 0.07}}], "lowest_form_over_the_lowest_state_of_Ta_here_eV": {"r²SCAN": 0.0, "PBEsol": 0.0, "RPBE": 0.0}}, {"defect": "Ta in place of Ru, with one Ru vacancy", "searched": {"PET-MAD": {"starts": 192, "forms": 175, "paths": 382}, "r²SCAN": {"forms": 19, "paths": 11, "further_tops_looked_at": 11}}, "forms": [{"form": "A", "Ta": {"height_A": 0.02, "neighbours_A": {"Ru": [2.76, 2.76, 2.84, 2.85, 2.85, 2.86, 3.01, 3.03, 3.09, 3.1, 3.12, 3.14]}, "next_atom_beyond_those_A": 3.49, "Voronoi_volume_A3": 18.6, "from_the_nearest_Ru_site_A": 1.22, "Bader_charge_e": 1.38}, "emptiest_Ru_site_before_it_was_emptied": {"height_A": 1.19, "neighbours_A": {"Ru": [2.48, 2.58, 2.58, 2.63, 2.63, 2.65, 2.73, 2.75, 2.75, 2.75]}, "next_atom_beyond_those_A": 3.11, "Voronoi_volume_A3": 14.1}, "nearest_atom_to_that_site_now_A": 1.26, "Ta_to_that_A": 1.26, "over_the_lowest_form_eV": {"r²SCAN": 0.0}}, {"form": "B", "Ta": {"height_A": 1.12, "neighbours_A": {"Ru": [2.6, 2.65, 2.66, 2.69, 2.7, 2.7, 2.71, 2.76, 2.79, 2.8, 3.07]}, "next_atom_beyond_those_A": 3.38, "Voronoi_volume_A3": 15.3, "from_the_nearest_Ru_site_A": 0.04, "Bader_charge_e": 1.35}, "emptiest_Ru_site_before_it_was_emptied": {"height_A": 1.19, "neighbours_A": {"Ru": [2.48, 2.58, 2.58, 2.63, 2.63, 2.65, 2.73, 2.75, 2.75, 2.75]}, "next_atom_beyond_those_A": 3.11, "Voronoi_volume_A3": 14.1}, "nearest_atom_to_that_site_now_A": 2.33, "Ta_to_that_A": 2.77, "over_the_lowest_form_eV": {"r²SCAN": 0.52}}, {"form": "C", "Ta": {"height_A": 1.08, "neighbours_A": {"Ru": [2.63, 2.64, 2.65, 2.68, 2.71, 2.75, 2.75, 2.78, 2.8, 2.89, 3.01]}, "next_atom_beyond_those_A": 3.42, "Voronoi_volume_A3": 15.9, "from_the_nearest_Ru_site_A": 0.16, "Bader_charge_e": 1.37}, "emptiest_Ru_site_before_it_was_emptied": {"height_A": 1.16, "neighbours_A": {"Ru": [2.6, 2.61, 2.62, 2.63, 2.65, 2.7, 2.7, 2.72, 2.73, 2.74, 2.75]}, "next_atom_beyond_those_A": 3.11, "Voronoi_volume_A3": 14.0}, "nearest_atom_to_that_site_now_A": 2.53, "Ta_to_that_A": 2.56, "over_the_lowest_form_eV": {"r²SCAN": 0.66}}, {"form": "D", "Ta": {"height_A": 1.07, "neighbours_A": {"Ru": [2.63, 2.65, 2.67, 2.68, 2.69, 2.7, 2.78, 2.79, 2.83, 2.9, 3.18, 3.2]}, "next_atom_beyond_those_A": 3.61, "Voronoi_volume_A3": 16.1, "from_the_nearest_Ru_site_A": 0.25, "Bader_charge_e": 1.38}, "emptiest_Ru_site_before_it_was_emptied": {"height_A": 1.16, "neighbours_A": {"Ru": [2.6, 2.61, 2.62, 2.63, 2.65, 2.7, 2.7, 2.72, 2.73, 2.74, 2.75]}, "next_atom_beyond_those_A": 3.11, "Voronoi_volume_A3": 14.0}, "nearest_atom_to_that_site_now_A": 2.47, "Ta_to_that_A": 2.47, "over_the_lowest_form_eV": {"r²SCAN": 0.67}}, {"form": "E", "Ta": {"height_A": 1.09, "neighbours_A": {"Ru": [2.61, 2.67, 2.68, 2.69, 2.7, 2.71, 2.72, 2.73, 2.82, 2.82, 2.84, 3.07]}, "next_atom_beyond_those_A": 3.39, "Voronoi_volume_A3": 14.6, "from_the_nearest_Ru_site_A": 0.08, "Bader_charge_e": 1.39}, "emptiest_Ru_site_before_it_was_emptied": {"height_A": 1.16, "neighbours_A": {"Ru": [2.6, 2.61, 2.62, 2.63, 2.65, 2.7, 2.7, 2.72, 2.73, 2.74, 2.75]}, "next_atom_beyond_those_A": 3.11, "Voronoi_volume_A3": 14.0}, "nearest_atom_to_that_site_now_A": 2.51, "Ta_to_that_A": 5.37, "over_the_lowest_form_eV": {"r²SCAN": 0.68}}], "lowest_form_over_the_lowest_state_of_Ta_here_eV": {"r²SCAN": 1.41, "PBEsol": 1.43, "RPBE": 1.3}, "main_hops": [{"hop": 1, "between_forms": ["D", "C"], "atoms_that_move_A": [["Ta", 2.34]], "Ta_at_the_top": {"height_A": 1.02, "neighbours_A": {"Ru": [2.46, 2.54, 2.54, 2.59, 2.78, 2.9, 2.92, 2.99]}, "next_atom_beyond_those_A": 3.24, "Voronoi_volume_A3": 17.6, "Bader_charge_e": 1.36}, "top_over_its_two_ends_eV": {"r²SCAN": [1.12, 1.13]}, "top_over_the_lowest_form_eV": {"r²SCAN": 1.79}}, {"hop": 2, "between_forms": ["one that isn't listed", "one that isn't listed"], "atoms_that_move_A": [["Ru", 2.7]], "Ru_at_the_top": {"height_A": 0.97, "neighbours_A": {"Ru": [2.33, 2.43, 2.54, 2.54, 2.85, 2.92, 3.0], "Ta": [2.77]}, "next_atom_beyond_those_A": 3.49, "Voronoi_volume_A3": 17.0, "Bader_charge_e": -0.09}, "top_over_the_lowest_form_eV": {"r²SCAN": 1.97}}, {"hop": 3, "between_forms": ["one that isn't listed", "E"], "atoms_that_move_A": [["Ru", 2.74]], "Ru_at_the_top": {"height_A": 0.92, "neighbours_A": {"Ru": [2.42, 2.44, 2.56, 2.58, 2.62, 2.77, 2.95]}, "next_atom_beyond_those_A": 3.11, "Voronoi_volume_A3": 17.0, "Bader_charge_e": 0.03}, "top_over_the_lowest_form_eV": {"r²SCAN": 1.98}}, {"hop": 4, "between_forms": ["one that isn't listed", "D"], "atoms_that_move_A": [["Ru", 2.69]], "Ru_at_the_top": {"height_A": 0.95, "neighbours_A": {"Ru": [2.44, 2.45, 2.55, 2.57, 2.66, 2.81, 2.89]}, "next_atom_beyond_those_A": 3.13, "Voronoi_volume_A3": 17.0, "Bader_charge_e": 0.01}, "top_over_the_lowest_form_eV": {"r²SCAN": 1.99}}, {"hop": 5, "between_forms": ["E", "B"], "atoms_that_move_A": [["Ru", 2.48]], "Ru_at_the_top": {"height_A": 0.94, "neighbours_A": {"Ru": [2.47, 2.47, 2.49, 2.58, 2.65, 2.72, 2.97, 3.09]}, "next_atom_beyond_those_A": 3.4, "Voronoi_volume_A3": 17.1, "Bader_charge_e": 0.05, "moment_muB": 0.52}, "top_over_its_two_ends_eV": {"r²SCAN": [1.32, 1.47]}, "top_over_the_lowest_form_eV": {"r²SCAN": 1.99}}], "lowest_route_along_[3-1-20]": {"hops_in_a_repeat": 42, "repeat_A": {"[3-1-20]": 6.2, "[-15-40]": 3.58}, "highest_hop": 5, "migration_barrier_eV": {"r²SCAN": 1.99, "PBEsol": 2.21, "RPBE": 1.89}}, "lowest_route_along_[-15-40]": {"hops_in_a_repeat": 42, "repeat_A": {"[3-1-20]": 6.2, "[-15-40]": 3.58}, "highest_hop": 5, "migration_barrier_eV": {"r²SCAN": 1.99, "PBEsol": 2.21, "RPBE": 1.89}}}, {"defect": "Ta as an interstitial, or on a site beside an interstitial Ru atom", "not_calculated": "The learned potential put this defect's forms, and any routes that it found, over 1 eV above another's."}], "result": {"in the perfect crystal": {"carried_in_r²SCAN_by": "Ta in place of Ru, with one Ru vacancy", "activation_energy_eV": {"r²SCAN": 5.1, "PBEsol": 5.36, "RPBE": 4.74}}, "along [3-1-20]": {"carried_in_r²SCAN_by": "Ta in place of Ru, with one Ru vacancy", "activation_energy_eV": {"r²SCAN": 3.4, "PBEsol": 3.64, "RPBE": 3.19}}, "along [-15-40]": {"carried_in_r²SCAN_by": "Ta in place of Ru, with one Ru vacancy", "activation_energy_eV": {"r²SCAN": 3.4, "PBEsol": 3.64, "RPBE": 3.19}}, "segregation_energy_eV_negative_if_bound": {"r²SCAN": -0.34, "PBEsol": -0.35, "RPBE": -0.31}, "easiest_top_over_the_lowest_state_in_the_perfect_crystal_eV": {"r²SCAN": 3.07, "PBEsol": 3.29, "RPBE": 2.89}, "easiest_direction_less_the_perfect_crystal_eV": {"r²SCAN": -1.69, "PBEsol": -1.72, "RPBE": -1.55}, "agreement": "The methods agree on the sign. In r²SCAN, PBEsol and RPBE the activation energy is lower along the boundary. They span 0.17 eV, or 10% of the largest.", "with_the_segregation_energy_counted": {"about": "That difference plus the segregation energy is the change in the activation energy of the flux of Ta, while it's dilute and in equilibrium with the perfect crystal. A strongly bound one soon fills its sites, and then gains less.", "easiest_direction_less_the_perfect_crystal_eV": {"r²SCAN": -2.03, "PBEsol": -2.07, "RPBE": -1.86}, "agreement": "The methods agree on the sign. In r²SCAN, PBEsol and RPBE that flux has a lower activation energy along the boundary. They span 0.21 eV, or 10% of the largest."}, "log10_rates": {"about": "The common logarithm of (kT/h) exp(−E/kT), per second, with that activation energy as E. The prefactor is assumed, and entropies and correlation are left out, so it may be off by a few powers of ten.", "at_100_C": {"easiest direction": {"r²SCAN": -33.0, "PBEsol": -36.3, "RPBE": -30.2, "spread": 6.1}, "perfect crystal": {"r²SCAN": -56.0, "PBEsol": -59.5, "RPBE": -51.1, "spread": 8.4}}, "at_400_C": {"easiest direction": {"r²SCAN": -12.3, "PBEsol": -14.1, "RPBE": -10.7, "spread": 3.4}, "perfect crystal": {"r²SCAN": -25.0, "PBEsol": -27.0, "RPBE": -22.3, "spread": 4.7}}}}, "structures": {"of": "Ta in place of Ru, with one Ru vacancy, at the boundary, relaxed in r²SCAN", "cell_A": [[12.3917, 0.0, 0.0], [-6.1959, 10.7316, 0.0], [0.0, 0.0, 25.8435]], "boundary_at_z_A": 12.92, "symbols": "Ru Ru Ru Ru Ru Ru Ru Ru Ru Ru Ru Ru Ru Ru Ru Ru Ru Ru Ru Ru Ru Ru Ru Ru Ru Ru Ru Ru Ru Ru Ru Ru Ru Ru Ru Ru Ru Ru Ru Ru Ru Ru Ru Ru Ru Ru Ru Ru Ru Ru Ru Ru Ru Ru Ru Ru Ru Ru Ru Ru Ru Ru Ru Ru Ru Ru Ru Ru Ru Ru Ru Ru Ru Ru Ru Ru Ru Ru Ru Ru Ru Ru Ru Ru Ru Ru Ru Ru Ru Ru Ru Ru Ru Ru Ru Ru Ru Ru Ru Ru Ru Ru Ru Ru Ru Ru Ru Ru Ru Ru Ru Ru Ru Ru Ru Ru Ru Ru Ru Ru Ru Ru Ru Ru Ru Ru Ru Ru Ru Ru Ru Ru Ru Ru Ru Ru Ru Ru Ru Ru Ru Ru Ru Ru Ru Ru Ru Ru Ru Ru Ru Ru Ru Ru Ru Ru Ru Ru Ru Ru Ru Ru Ru Ru Ru Ru Ru Ru Ru Ru Ru Ru Ru Ru Ru Ru Ru Ru Ru Ru Ru Ru Ru Ru Ru Ru Ru Ru Ru Ru Ru Ru Ru Ru Ru Ru Ru Ru Ru Ru Ru Ru Ru Ru Ru Ru Ru Ru Ru Ru Ru Ru Ru Ru Ru Ru Ru Ru Ru Ru Ru Ru Ru Ru Ru Ru Ru Ru Ru Ru Ru Ru Ru Ru Ru Ru Ru Ru Ru Ru Ru Ru Ru Ru Ru Ru Ru Ru Ru Ru Ta", "lowest_form_A": [[2.06, 3.58, 1.09], [-0.6, 4.1, 1.16], [-2.34, 2.05, 1.16], [-3.25, 4.58, 1.16], [0.36, 1.55, 1.19], [1.16, 6.06, 1.19], [4.67, 3.12, 1.19], [-4.67, 3.12, 24.66], [-0.36, 1.55, 24.66], [-1.16, 6.06, 24.66], [2.34, 2.05, 24.69], [3.25, 4.58, 24.69], [0.6, 4.1, 24.69], [-2.06, 3.58, 24.75], [8.26, 7.15, 1.09], [5.6, 7.68, 1.16], [3.85, 5.62, 1.16], [2.94, 8.16, 1.16], [6.56, 5.12, 1.19], [7.35, 9.64, 1.19], [10.87, 6.7, 1.19], [1.52, 6.7, 24.66], [5.83, 5.12, 24.66], [5.04, 9.64, 24.66], [8.54, 5.62, 24.69], [9.45, 8.16, 24.69], [6.8, 7.68, 24.69], [4.13, 7.15, 24.75], [2.06, 10.73, 1.09], [-0.6, 11.26, 1.16], [-2.34, 9.2, 1.16], [-3.25, 11.74, 1.16], [0.36, 8.7, 1.19], [1.16, 13.22, 1.19], [4.67, 10.27, 1.19], [-4.67, 10.27, 24.66], [-0.36, 8.7, 24.66], [-1.16, 13.22, 24.66], [2.34, 9.2, 24.69], [3.25, 11.74, 24.69], [0.6, 11.26, 24.69], [-2.06, 10.73, 24.75], [-4.69, 4.07, 3.26], [-1.16, 1.04, 3.26], [-0.3, 5.62, 3.27], [3.25, 2.55, 3.26], [0.6, 3.08, 3.26], [2.38, 5.11, 3.26], [-2.05, 3.58, 3.3], [2.09, 3.58, 5.38], [-2.33, 2.05, 5.39], [-0.56, 4.09, 5.38], [-3.21, 4.6, 5.4], [0.33, 1.53, 5.39], [1.2, 6.12, 5.4], [4.75, 3.07, 5.39], [-0.26, 5.62, 7.55], [-1.13, 1.03, 7.53], [-4.67, 4.08, 7.54], [2.41, 5.11, 7.54], [0.62, 3.07, 7.55], [3.29, 2.56, 7.54], [-2.01, 3.58, 7.57], [2.11, 3.57, 9.62], [-3.17, 4.61, 9.68], [-0.52, 4.12, 9.69], [-2.3, 2.05, 9.68], [4.77, 3.08, 9.66], [1.21, 6.11, 9.67], [0.37, 1.54, 9.66], [-1.08, 1.09, 11.74], [-4.6, 4.03, 11.74], [0.67, 3.04, 11.78], [2.44, 5.09, 11.73], [3.31, 2.59, 11.77], [-2.02, 3.59, 11.85], [2.01, 3.59, 14.0], [-2.44, 5.09, 14.11], [-3.31, 2.59, 14.08], [-0.67, 3.04, 14.06], [4.6, 4.03, 14.1], [1.08, 1.09, 14.1], [-0.37, 1.54, 16.18], [-1.21, 6.11, 16.17], [-4.77, 3.08, 16.18], [3.17, 4.61, 16.16], [0.52, 4.12, 16.16], [2.3, 2.05, 16.16], [-2.11, 3.57, 16.22], [2.01, 3.58, 18.28], [-3.29, 2.55, 18.3], [-0.63, 3.07, 18.3], [-2.41, 5.11, 18.3], [1.13, 1.03, 18.31], [0.26, 5.62, 18.3], [4.67, 4.08, 18.3], [-1.2, 6.12, 20.45], [-0.33, 1.53, 20.45], [-4.75, 3.07, 20.45], [3.21, 4.6, 20.44], [0.56, 4.09, 20.46], [2.33, 2.05, 20.46], [-2.09, 3.58, 20.46], [2.05, 3.58, 22.54], [-3.25, 2.55, 22.58], [-0.61, 3.08, 22.59], [-2.38, 5.11, 22.59], [0.3, 5.62, 22.58], [1.16, 1.04, 22.59], [4.69, 4.07, 22.58], [1.5, 7.65, 3.26], [5.04, 4.62, 3.26], [5.9, 9.2, 3.26], [9.45, 6.13, 3.26], [6.8, 6.65, 3.26], [8.58, 8.68, 3.26], [4.15, 7.15, 3.3], [8.29, 7.15, 5.37], [3.87, 5.62, 5.38], [5.64, 7.66, 5.38], [2.98, 8.18, 5.38], [6.53, 5.11, 5.39], [7.4, 9.7, 5.39], [10.94, 6.65, 5.4], [5.94, 9.2, 7.53], [5.07, 4.6, 7.53], [1.52, 7.66, 7.53], [8.6, 8.68, 7.55], [6.84, 6.64, 7.54], [9.49, 6.14, 7.55], [4.18, 7.16, 7.56], [8.32, 7.15, 9.64], [3.03, 8.19, 9.65], [5.67, 7.65, 9.66], [3.9, 5.63, 9.65], [11.0, 6.63, 9.71], [7.42, 9.7, 9.67], [6.57, 5.11, 9.67], [5.91, 9.19, 11.73], [5.1, 4.67, 11.74], [1.59, 7.62, 11.73], [6.87, 6.62, 11.78], [8.6, 8.69, 11.76], [9.53, 6.15, 11.79], [4.17, 7.15, 11.82], [8.22, 7.15, 14.02], [3.79, 8.69, 14.08], [2.86, 6.15, 14.05], [5.52, 6.62, 14.06], [10.8, 7.61, 14.12], [6.48, 9.19, 14.12], [7.29, 4.67, 14.1], [5.82, 5.11, 16.18], [4.97, 9.7, 16.18], [1.39, 6.63, 16.14], [9.37, 8.19, 16.19], [6.72, 7.65, 16.18], [8.49, 5.63, 16.19], [4.07, 7.15, 16.21], [8.21, 7.16, 18.29], [2.9, 6.14, 18.29], [5.56, 6.64, 18.3], [3.79, 8.68, 18.29], [7.32, 4.6, 18.31], [6.45, 9.2, 18.31], [10.87, 7.65, 18.32], [4.99, 9.7, 20.45], [5.86, 5.11, 20.45], [1.45, 6.65, 20.45], [9.41, 8.18, 20.46], [6.76, 7.66, 20.46], [8.53, 5.62, 20.46], [4.1, 7.15, 20.48], [8.24, 7.15, 22.54], [2.94, 6.12, 22.59], [5.59, 6.65, 22.59], [3.81, 8.68, 22.59], [6.5, 9.2, 22.59], [7.35, 4.61, 22.59], [10.89, 7.65, 22.59], [-4.7, 11.23, 3.26], [-1.16, 8.19, 3.25], [-0.3, 12.78, 3.26], [3.25, 9.7, 3.26], [0.61, 10.23, 3.26], [2.38, 12.26, 3.26], [-2.05, 10.73, 3.3], [2.09, 10.73, 5.37], [-2.33, 9.2, 5.39], [-0.56, 11.24, 5.38], [-3.21, 11.75, 5.38], [0.33, 8.69, 5.41], [1.21, 13.28, 5.4], [4.75, 10.23, 5.39], [-0.26, 12.78, 7.53], [-1.14, 8.17, 7.55], [-4.67, 11.24, 7.53], [2.41, 12.26, 7.55], [0.63, 10.22, 7.55], [3.29, 9.71, 7.54], [-2.02, 10.73, 7.56], [2.12, 10.73, 9.63], [-3.18, 11.76, 9.67], [-0.54, 11.23, 9.66], [-2.31, 9.19, 9.68], [4.76, 10.24, 9.67], [1.23, 13.27, 9.67], [0.37, 8.68, 9.67], [-0.29, 12.76, 11.73], [-1.07, 8.23, 11.77], [-4.61, 11.19, 11.74], [0.64, 10.2, 11.77], [2.43, 12.27, 11.76], [3.31, 9.72, 11.77], [-2.0, 10.7, 11.83], [2.0, 10.7, 14.01], [-2.43, 12.27, 14.08], [-3.31, 9.72, 14.07], [-0.65, 10.2, 14.08], [4.61, 11.19, 14.1], [0.29, 12.76, 14.12], [1.07, 8.23, 14.08], [-0.37, 8.68, 16.17], [-1.23, 13.27, 16.17], [-4.76, 10.24, 16.18], [3.18, 11.76, 16.18], [0.54, 11.23, 16.18], [2.31, 9.19, 16.16], [-2.12, 10.73, 16.22], [2.02, 10.73, 18.28], [-3.29, 9.71, 18.3], [-0.64, 10.22, 18.3], [-2.41, 12.26, 18.3], [1.14, 8.17, 18.3], [0.26, 12.78, 18.31], [4.67, 11.24, 18.31], [-1.21, 13.28, 20.45], [-0.33, 8.68, 20.44], [-4.75, 10.23, 20.45], [3.22, 11.75, 20.46], [0.56, 11.24, 20.46], [2.33, 9.2, 20.46], [-2.09, 10.73, 20.48], [2.05, 10.73, 22.54], [-3.25, 9.7, 22.59], [-0.61, 10.23, 22.58], [-2.38, 12.26, 22.59], [0.3, 12.77, 22.59], [1.16, 8.19, 22.59], [4.7, 11.22, 22.59], [-0.01, 5.57, 12.9]], "top_of_the_easiest_route_A": [[2.06, 3.58, 1.09], [-0.6, 4.1, 1.16], [-2.34, 2.05, 1.16], [-3.25, 4.58, 1.16], [0.36, 1.55, 1.19], [1.16, 6.06, 1.19], [4.67, 3.12, 1.19], [-4.67, 3.12, 24.66], [-0.36, 1.55, 24.66], [-1.16, 6.06, 24.66], [2.34, 2.05, 24.69], [3.25, 4.58, 24.69], [0.6, 4.1, 24.69], [-2.06, 3.58, 24.75], [8.26, 7.15, 1.09], [5.6, 7.68, 1.16], [3.85, 5.62, 1.16], [2.94, 8.16, 1.16], [6.56, 5.12, 1.19], [7.35, 9.64, 1.19], [10.87, 6.7, 1.19], [1.52, 6.7, 24.66], [5.83, 5.12, 24.66], [5.04, 9.64, 24.66], [8.54, 5.62, 24.69], [9.45, 8.16, 24.69], [6.8, 7.68, 24.69], [4.13, 7.15, 24.75], [2.06, 10.73, 1.09], [-0.6, 11.26, 1.16], [-2.34, 9.2, 1.16], [-3.25, 11.74, 1.16], [0.36, 8.7, 1.19], [1.16, 13.22, 1.19], [4.67, 10.27, 1.19], [-4.67, 10.27, 24.66], [-0.36, 8.7, 24.66], [-1.16, 13.22, 24.66], [2.34, 9.2, 24.69], [3.25, 11.74, 24.69], [0.6, 11.26, 24.69], [-2.06, 10.73, 24.75], [-4.72, 4.08, 3.25], [-1.18, 1.05, 3.25], [-0.33, 5.63, 3.26], [3.22, 2.56, 3.26], [0.58, 3.09, 3.26], [2.35, 5.11, 3.26], [-2.08, 3.59, 3.3], [2.04, 3.59, 5.38], [-2.39, 2.07, 5.38], [-0.62, 4.11, 5.38], [-3.27, 4.62, 5.38], [0.28, 1.55, 5.39], [1.15, 6.14, 5.4], [4.69, 3.09, 5.39], [-0.34, 5.66, 7.53], [-1.23, 1.06, 7.5], [-4.76, 4.11, 7.53], [2.32, 5.14, 7.53], [0.55, 3.1, 7.55], [3.21, 2.56, 7.56], [-2.11, 3.6, 7.54], [2.03, 3.6, 9.63], [-3.29, 4.64, 9.65], [-0.65, 4.14, 9.65], [-2.4, 2.09, 9.66], [4.66, 3.12, 9.67], [1.12, 6.14, 9.67], [0.25, 1.54, 9.6], [-0.42, 5.68, 11.75], [-1.19, 1.1, 11.76], [-4.74, 4.09, 11.72], [2.29, 5.17, 11.78], [3.27, 2.62, 11.85], [-2.15, 3.67, 11.83], [2.15, 3.58, 14.06], [-2.28, 5.08, 14.08], [-3.2, 2.53, 14.08], [-0.58, 3.01, 14.08], [4.74, 4.0, 14.12], [0.44, 5.56, 14.09], [1.25, 1.01, 13.84], [-0.22, 1.48, 16.12], [-1.11, 6.08, 16.19], [-4.66, 3.05, 16.18], [3.29, 4.57, 16.19], [0.64, 4.04, 16.18], [2.4, 1.99, 16.14], [-2.01, 3.55, 16.23], [2.11, 3.54, 18.28], [-3.2, 2.53, 18.3], [-0.55, 3.03, 18.3], [-2.32, 5.08, 18.3], [1.22, 0.99, 18.3], [0.34, 5.59, 18.31], [4.76, 4.06, 18.32], [-1.15, 6.11, 20.45], [-0.27, 1.51, 20.44], [-4.69, 3.05, 20.45], [3.27, 4.58, 20.46], [0.62, 4.07, 20.45], [2.39, 2.03, 20.46], [-2.04, 3.56, 20.48], [2.08, 3.57, 22.54], [-3.22, 2.54, 22.59], [-0.58, 3.06, 22.59], [-2.36, 5.09, 22.59], [0.33, 5.61, 22.59], [1.18, 1.03, 22.58], [4.72, 4.06, 22.59], [1.47, 7.66, 3.26], [5.01, 4.62, 3.26], [5.87, 9.21, 3.25], [9.42, 6.14, 3.26], [6.77, 6.66, 3.25], [8.55, 8.69, 3.26], [4.12, 7.16, 3.3], [8.24, 7.17, 5.36], [3.81, 5.64, 5.38], [5.58, 7.68, 5.38], [2.93, 8.19, 5.38], [6.47, 5.13, 5.39], [7.34, 9.72, 5.39], [10.88, 6.68, 5.4], [5.84, 9.22, 7.5], [4.97, 4.63, 7.53], [1.43, 7.69, 7.53], [8.51, 8.72, 7.54], [6.75, 6.67, 7.54], [9.4, 6.17, 7.55], [4.09, 7.18, 7.56], [8.22, 7.22, 9.64], [2.9, 8.21, 9.66], [5.56, 7.69, 9.67], [3.77, 5.66, 9.66], [10.85, 6.71, 9.68], [7.31, 9.73, 9.6], [6.46, 5.15, 9.66], [5.67, 9.2, 11.72], [5.0, 4.73, 11.73], [1.42, 7.68, 11.72], [6.77, 6.7, 11.76], [11.19, 8.31, 11.76], [9.4, 6.14, 11.78], [4.1, 7.19, 11.83], [8.32, 7.12, 14.03], [3.93, 8.67, 14.05], [3.0, 6.1, 14.1], [5.64, 6.59, 14.08], [10.94, 7.56, 14.1], [6.61, 9.13, 14.09], [7.42, 4.62, 14.11], [5.94, 5.08, 16.18], [5.08, 9.66, 16.19], [1.54, 6.62, 16.18], [9.49, 8.13, 16.18], [6.83, 7.62, 16.18], [8.62, 5.6, 16.17], [4.18, 7.13, 16.22], [8.3, 7.12, 18.29], [2.99, 6.1, 18.3], [5.65, 6.62, 18.31], [3.88, 8.66, 18.3], [7.42, 4.58, 18.32], [6.54, 9.17, 18.31], [10.96, 7.63, 18.31], [5.05, 9.68, 20.45], [5.92, 5.09, 20.45], [1.5, 6.63, 20.45], [9.47, 8.16, 20.46], [6.81, 7.65, 20.46], [8.59, 5.6, 20.46], [4.16, 7.14, 20.48], [8.28, 7.14, 22.55], [2.97, 6.12, 22.59], [5.62, 6.64, 22.59], [3.84, 8.67, 22.59], [6.52, 9.19, 22.59], [7.38, 4.61, 22.59], [10.92, 7.64, 22.59], [-4.72, 11.24, 3.26], [-1.19, 8.21, 3.26], [-0.33, 12.78, 3.26], [3.22, 9.72, 3.26], [0.57, 10.24, 3.26], [2.36, 12.27, 3.26], [-2.08, 10.74, 3.3], [2.04, 10.75, 5.36], [-2.39, 9.22, 5.4], [-0.62, 11.26, 5.39], [-3.26, 11.77, 5.4], [0.27, 8.71, 5.4], [1.15, 13.3, 5.39], [4.68, 10.24, 5.39], [-0.34, 12.8, 7.53], [-1.23, 8.22, 7.55], [-4.75, 11.26, 7.52], [2.33, 12.29, 7.54], [0.55, 10.25, 7.55], [3.2, 9.74, 7.54], [-2.12, 10.76, 7.6], [2.02, 10.77, 9.62], [-3.36, 11.76, 9.76], [-0.64, 11.28, 9.67], [-2.49, 9.26, 9.74], [4.65, 10.29, 9.66], [1.14, 13.31, 9.65], [0.26, 8.73, 9.66], [-0.36, 12.82, 11.72], [-1.96, 10.82, 11.89], [-4.35, 9.85, 11.98], [0.55, 10.28, 11.75], [2.32, 12.31, 11.77], [3.19, 9.75, 11.76], [2.13, 10.72, 14.01], [-2.26, 12.24, 14.08], [-3.1, 9.64, 14.1], [-0.53, 10.17, 14.1], [4.74, 11.15, 14.12], [0.42, 12.72, 14.11], [1.23, 8.18, 14.13], [-0.26, 8.64, 16.19], [-1.12, 13.24, 16.19], [-4.65, 10.2, 16.15], [3.29, 11.72, 16.18], [0.65, 11.2, 16.18], [2.42, 9.18, 16.18], [-2.01, 10.7, 16.23], [2.11, 10.71, 18.29], [-3.21, 9.68, 18.3], [-0.55, 10.19, 18.3], [-2.33, 12.24, 18.31], [1.22, 8.15, 18.32], [0.34, 12.75, 18.32], [4.76, 11.22, 18.31], [-1.15, 13.26, 20.45], [-0.28, 8.67, 20.45], [-4.69, 10.21, 20.45], [3.27, 11.74, 20.46], [0.62, 11.22, 20.46], [2.39, 9.18, 20.46], [-2.04, 10.71, 20.47], [2.08, 10.72, 22.55], [-3.22, 9.7, 22.59], [-0.58, 10.22, 22.59], [-2.36, 12.25, 22.58], [0.33, 12.77, 22.59], [1.18, 8.18, 22.59], [4.72, 11.22, 22.59], [0.6, 3.06, 11.79]]}, "run_times": ["search for forms and paths on the learned potential PET-MAD, 18 runs (95 to 252 atoms): 1 to 4,770 s each on 8 vCPUs (AMD EPYC, Intel Xeon).", "search for forms and paths on the learned potential PET-MAD, 2 runs (251 to 253 atoms): 5,246 to 9,133 s each on 16 vCPUs (AMD EPYC).", "force constants on the learned potential PET-MAD, from which DFT's optimiser starts, 15 runs (251 to 252 atoms): 72 to 298 s each on 8 vCPUs (AMD EPYC, Intel Xeon).", "r²SCAN relaxations of forms, paths and saddles in the DFT code, 21 runs (251 to 252 atoms): 22 to 124 s each on one H100.", "r²SCAN single point, with a search for lower electronic states, in the DFT code, 12 runs (251 to 252 atoms): 86 to 142 s each on one H100.", "PBEsol stresses of the perfect crystal, for its lattice, in the DFT code (2 atoms): 13 s on 16 vCPUs (AMD EPYC).", "PBEsol single point, with a search for lower electronic states, in the DFT code, 4 runs (251 to 252 atoms): 43 to 49 s each on one H100.", "RPBE stresses of the perfect crystal, for its lattice, in the DFT code (2 atoms): 13 s on 16 vCPUs (AMD EPYC).", "RPBE single point, with a search for lower electronic states, in the DFT code, 4 runs (251 to 252 atoms): 44 to 50 s each on one H100.", "r²SCAN single point, with a search for lower electronic states, in the DFT code (252 atoms): 91 s on one H200.", "PBEsol single point, with a search for lower electronic states, in the DFT code (252 atoms): 43 s on one H200.", "RPBE single point, with a search for lower electronic states, in the DFT code (252 atoms): 50 s on one H200.", "r²SCAN relaxations of forms, paths and saddles in the DFT code, 8 runs (95 to 96 atoms): 179 to 795 s each on 8 vCPUs (AMD EPYC).", "r²SCAN single point, with a search for lower electronic states, in the DFT code, 10 runs (95 to 96 atoms): 510 to 956 s each on 8 vCPUs (AMD EPYC).", "PBEsol single point, with a search for lower electronic states, in the DFT code, 6 runs (95 to 96 atoms): 238 to 332 s each on 8 vCPUs (AMD EPYC).", "RPBE single point, with a search for lower electronic states, in the DFT code, 6 runs (95 to 96 atoms): 251 to 318 s each on 8 vCPUs (AMD EPYC)."]}